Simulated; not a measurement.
{"formula": "IrNb3S8", "space_group": "C2/c", "property": "plasma frequency and Fermi velocity", "method": {"name": "r²SCAN+rVV10", "program": "The DFT code and BoltzTraP2 26.3.1", "known_error": "In our tests on 28 metals, its plasma frequencies missed the measured ones by 13% in the median and were mostly too high, most of all in the magnets Fe and FeSn, at 1.7 and 2.6 times the measured."}, "notes": ["BoltzTraP2 interpolated the bands from 357 irreducible k-points. The sums over the Fermi surface are at 300 K, without spin–orbit coupling. The plasma frequency is Drude's, unscreened. All electrons are taken to have one mean free path λ, which isn't calculated. Correlations that make electrons heavier are left out."], "values": {"plasma_frequency_eV": 2.05, "rms_fermi_velocity_1e5_m_per_s": 3.11, "resistivity_times_mean_free_path_1e-16_ohm_m2": 37.5, "lowest_plasma_frequency_eV": 0.74, "highest_plasma_frequency_eV": 2.57, "resistivity_times_mean_free_path_along_best_axis_1e-16_ohm_m2": 25.4, "resistivity_times_mean_free_path_along_worst_axis_1e-16_ohm_m2": 298}, "structure": {"cell": {"a": 11.609, "b": 6.746, "c": 13.129, "beta": 115.82}, "sites": [["Ir", "4e", 0, 0.0838, 0.25], ["Nb", "4e", 0, 0.6401, 0.25], ["Nb", "8f", 0.2362, 0.1072, 0.7509], ["S", "8f", 0.0985, 0.1348, 0.124], ["S", "8f", 0.1047, 0.3623, 0.6217], ["S", "8f", 0.1334, 0.3518, 0.36], ["S", "8f", 0.1519, 0.1349, 0.8896]], "relaxed_in": "r²SCAN+rVV10", "starting_structure": "a calculated one from the Materials Project"}, "ground_state": {"method": "r²SCAN+rVV10", "program": "dft", "energy_above_hull_meV_per_atom": 54, "magnetic_order": "none"}, "notes_on_the_results": {"notes": ["The plasma frequency is 2.57 eV along b, 2.33 along a and 0.74 normal to the ab plane, with a root mean square of 2.05. On their own k-mesh, these sums have 0.32 states per eV and atom at the Fermi level.", "The resistivity times λ is 25.4 × 10⁻¹⁶ Ω m² along b, 26.9 along a and 298 normal to the ab plane, with a harmonic mean of 37.5."]}, "run_times": {"this_property": ["r²SCAN+rVV10 single point with band energies, 5 runs (24 atoms, 108 k-points): from 19 s (bands at 57 k-points) to 54 s (bands at 320 k-points) on 16 vCPUs (AMD EPYC), summing to 3.5 min.", "BoltzTraP2, band interpolation and Boltzmann transport, 3 runs (24 atoms, 6 bands): from 3 s (57 irreducible k-points) to 4 s (357 irreducible k-points) on 4 vCPUs (AMD EPYC), summing to 10 s.", "Together these used 56 vCPU-minutes."]}}